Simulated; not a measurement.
{"formula": "YScO3", "space_group": "Imma", "property": "Bader charges", "method": {"name": "r²SCAN, with Bader's analysis of the density", "program": "our DFT code", "known_error": "In our tests on over 100 crystals, our DFT code's and VASP's mean charges of an element differed by 0.01 e in the median, and by about 0.3 e at most, in perchlorates, where our DFT code's match a calculation with all the electrons."}, "notes": ["A Bader charge is not an oxidation state: in a salt it's usually smaller, and in an alloy it also counts how the atoms share the space.", "Our own script averages the atoms' charges, and gives any maximum of the density on a bond between two like atoms of a non-metal or metalloid to those atoms.", "The remaining notes are on the crystal's structure and ground state.", "The gap in r²SCAN is typically 20 to 30% too narrow, by our tests."], "caution": "The crystal's structure or ground state is in some doubt; see the notes after the results.", "values": {"mean_charges_e": {"Y": 2.22, "Sc": 2.08, "O": -1.43}, "mean_basin_volumes_Å3": {"Y": 13.2, "Sc": 8.1, "O": 13.8}}, "structure": {"cell": {"a": 5.605, "b": 8.101, "c": 5.509}, "sites": [["Y", "4e", 0, 0.25, 0.4657], ["Sc", "4a", 0, 0, 0], ["O", "4e", 0, 0.25, 0.8648], ["O", "8g", 0.25, 0.0775, 0.25]], "relaxed_in": "r²SCAN", "starting_structure": "a calculated one from the Alexandria database"}, "ground_state": {"method": "r²SCAN", "program": "our DFT code", "energy_above_hull_meV_per_atom": 83, "magnetic_order": "none"}, "notes_on_the_results": {"notes": ["The remaining notes are on the crystal's structure and ground state.", "Another structure of this formula, one from the Materials Project in space group Pnma, lies 67 meV per atom below the crystal."]}, "run_times": {"this_property": ["Our DFT code, r²SCAN single point with Bader charges (10 atoms, 300 k-points): 9 s on 4 vCPUs (AMD EPYC)."]}}